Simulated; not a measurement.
{"material": "amorphous SiO₂/largely crystalline HfO₂ with an oxide layer of 75% Ac and 25% Pm", "family": "dipole layers between amorphous silica and largely crystalline hafnia", "design": {"dopant": "Ac", "codopant": "Pm", "share": 25}, "added_cations_1e14_per_cm2": {"Ac": 5.44, "Pm": 1.81}, "method": "Learned potentials made this structure. NEP89 quenched the two films, and PET-MAD relaxed them, and then, with every mass set to 25 u, melted the middle of the stack at 5000 K, held it at 3200 K for 4.5 ps, cooled it to 1400 K in 9 ps and then to 100 K, and relaxed it. r²SCAN in our DFT code at 500 eV (PAW, Γ point, dipole correction) then relaxed it for up to 12 steps, towards 0.12 eV/Å. Atoms tagged 0 stayed where the potentials put them, and those tagged 2 moved as one body. The undoped stacks' and crystalline oxides' values were calculated beforehand in our DFT code, with the same PAW files. A threshold shift is the vacuum step of a blank, which is the same stack with a layer of HfO₂, less this stack's. The learned potential is poor for open 4f shells, so it melted La in place of Pm, and only the DFT relaxation tells the two apart. There Pm is trivalent, with its 4f electrons held in the core, so their levels are left out of the gap.", "check_against_measurements": "This method missed its check: for six elements, differences between mean shifts were 0.32 V off, where 0.25 was allowed and predicting no change gives 0.44. That supports a large change's direction, and not its size. The other quantities are unchecked. No measured shift was compared for Ac. No measured shift was compared for Pm.", "limits": "There is no silicon channel, gate metal or fixed charge, and the layer was put at the interface by hand. The potentials have no explicit long-range electrostatics. PET-MAD's energies favour large dipoles more than r²SCAN's do, so it probably exaggerates differences between layers. The slab's free faces can set its gap. The melt's height is fixed by an assumed volume for each oxide, which the added thickness mostly repeats.", "note": "This is one small glass. Its step scatters from glass to glass by 0.6 to 1.2 V, depending on the layer, so only the mean of many is a prediction. A state's shares are as our DFT code divides it among the atoms, and another division would give other shares.", "caution": "Some of these results are doubtful; see the notes after them.", "zero_of_the_shifts": "The blank only adds HfO₂ to HfO₂, which should shift nothing, yet its vacuum step lies 0.26 ± 0.05 V from that of the stack with no layer, for an unknown cause. So the zero of these shifts is unsure by about that much, and those from the blank were mostly more negative than the measured ones.", "threshold_shift_of_all_cells_V": {"mean": -0.536, "standard_error": 0.059, "cells": 127, "mean_from_the_stack_with_no_layer": -0.267}, "r2SCAN": {"vacuum_step_hafnia_less_silica_eV": -1.231, "slab_gap_eV": 4.422, "highest_filled_state_shares": {"O": 0.94, "Si": 0.0, "Hf": 0.04, "Ac": 0.01, "Pm": 0.0}, "lowest_empty_state_shares": {"O": 0.55, "Si": 0.02, "Hf": 0.27, "Ac": 0.16, "Pm": 0.02}, "threshold_shift_V": -0.27, "largest_force_left_eV_per_angstrom": 0.081, "dopants": {"Ac": {"effective_coordination_number": 5.84, "oxygen_bond_angstrom": 2.554, "share_of_its_oxygens_on_Si": 0.5, "share_of_its_oxygens_on_Hf": 0.5}, "Pm": {"effective_coordination_number": 5.74, "oxygen_bond_angstrom": 2.4, "share_of_its_oxygens_on_Si": 0.91, "share_of_its_oxygens_on_Hf": 0.18}}, "Si_O_Si_bridges": 39, "oxygens_on_one_Si": 18, "O_O_bonds": 0}, "structure_from_the_learned_potentials": {"cell_angstrom": [10.5, 10.5, 30.0], "elements": "O Si O O O O Si O O O Si O O O Si O O Si O Si O Si O O O Si O Si Si O Si Si O O O O Si O O O O O Si O O O O O Si Si Si Si O O O O O O O O Si O O Si Si Si O O Si O Si O O Hf O Hf Hf Hf Hf O Hf O Hf Hf O O Hf O Hf O Hf O Hf O O Hf O O O Hf O Hf O O O O O O O O O O Hf O O O O O O O O O O O Hf Hf Hf O Hf O O Hf O O O O Hf O Hf O Hf O O O O O Ac O O O Pm Pm Ac Ac O Ac O O O O O Ac O Ac", "tags": "01010000100110100100010101110100001000111101111011010101101111101001001111221122122112121211222211111221222112212122211112221221111212111222212111111111111111111111", "positions_angstrom": [[2.121, 7.28, 5.42], [6.741, 9.192, 9.982], [10.264, 1.556, 8.155], [7.097, 4.624, 13.818], [2.691, 8.242, 7.909], [8.355, 8.876, 6.974], [4.831, 10.38, 6.304], [0.05, 10.174, 6.194], [4.074, 0.516, 16.997], [6.27, 8.581, 8.542], [0.687, 0.964, 6.931], [2.606, 8.91, 14.322], [1.332, 2.46, 10.123], [10.127, 7.461, 5.791], [5.138, 0.974, 15.88], [0.096, 8.623, 8.207], [5.405, 4.219, 6.57], [4.602, 5.527, 10.274], [1.073, 3.748, 7.76], [0.381, 2.865, 8.914], [3.674, 9.359, 5.725], [8.94, 4.011, 10.911], [3.021, 3.514, 5.897], [7.974, 0.81, 12.768], [0.8, 4.905, 5.436], [5.92, 5.412, 12.997], [0.163, 0.724, 12.51], [9.467, 0.972, 13.59], [0.868, 6.426, 6.004], [5.484, 4.868, 11.479], [1.425, 3.586, 6.184], [3.498, 0.993, 8.526], [4.831, 1.484, 5.83], [4.603, 10.494, 7.896], [5.659, 1.352, 11.643], [6.742, 6.724, 6.813], [9.913, 8.779, 6.744], [4.023, 2.496, 8.128], [3.546, 0.785, 10.108], [1.951, 6.592, 12.538], [2.434, 1.125, 14.367], [8.19, 5.471, 10.963], [6.857, 8.356, 7.056], [3.009, 4.958, 10.51], [4.757, 2.506, 15.554], [9.662, 3.806, 9.492], [4.071, 7.032, 10.728], [1.055, 6.288, 7.622], [2.536, 6.488, 11.054], [7.973, 6.899, 11.712], [1.317, 7.613, 8.512], [7.446, 7.315, 16.923], [0.813, 2.128, 5.781], [6.717, 0.597, 16.024], [2.126, 0.716, 7.674], [6.35, 7.45, 15.753], [7.764, 8.129, 10.668], [6.137, 9.443, 6.06], [7.851, 2.779, 11.03], [1.452, 7.287, 10.101], [4.554, 0.221, 11.232], [10.023, 3.997, 12.133], [6.596, 6.896, 12.632], [5.452, 5.758, 7.183], [7.282, 1.315, 11.355], [3.242, 7.932, 6.392], [4.287, 6.706, 6.576], [5.388, 9.389, 10.875], [4.372, 2.923, 6.585], [5.309, 5.519, 8.79], [3.295, 10.31, 14.007], [9.164, 7.192, 12.756], [5.783, 2.029, 18.581], [7.996, 5.699, 19.338], [2.605, 3.279, 22.559], [4.356, 4.693, 23.045], [4.072, 5.579, 19.111], [9.64, 2.924, 20.372], [4.355, 9.94, 23.058], [6.11, 5.805, 22.765], [6.205, 8.492, 20.383], [9.604, 3.275, 22.563], [0.855, 4.691, 23.045], [2.832, 8.372, 20.517], [4.419, 9.679, 20.947], [2.605, 0.553, 22.762], [9.425, 8.409, 20.54], [4.354, 8.566, 24.53], [0.897, 0.266, 19.198], [7.851, 3.318, 24.518], [4.332, 0.535, 19.089], [9.854, 9.338, 18.749], [9.606, 2.025, 24.147], [2.604, 8.527, 22.575], [4.352, 3.321, 24.516], [0.856, 9.939, 23.058], [0.913, 10.353, 16.975], [7.728, 7.146, 20.799], [2.461, 1.631, 18.798], [0.067, 8.555, 16.761], [7.008, 7.443, 18.475], [7.857, 4.691, 23.048], [0.855, 6.125, 24.576], [7.904, 9.723, 20.825], [4.356, 0.882, 24.575], [6.102, 3.281, 22.561], [6.103, 8.528, 22.575], [9.83, 6.735, 19.556], [7.864, 4.427, 20.894], [0.856, 0.881, 24.577], [0.858, 3.32, 24.516], [0.837, 4.373, 20.823], [2.606, 7.272, 24.154], [4.238, 4.42, 20.808], [7.861, 6.125, 24.578], [9.605, 0.548, 22.767], [6.107, 0.553, 22.764], [2.268, 6.594, 19.815], [10.004, 1.673, 18.668], [5.922, 9.8, 18.88], [2.45, 4.217, 18.714], [9.607, 5.803, 22.76], [9.603, 8.524, 22.574], [4.355, 6.126, 24.574], [6.069, 3.093, 20.325], [7.854, 9.938, 23.06], [6.106, 2.029, 24.146], [0.853, 1.726, 20.775], [2.512, 2.961, 20.454], [7.824, 2.008, 20.287], [0.997, 6.874, 17.388], [2.606, 2.03, 24.144], [4.315, 1.903, 20.634], [2.604, 5.805, 22.76], [0.318, 7.564, 14.977], [2.686, 9.607, 19.009], [0.797, 5.51, 18.938], [7.856, 0.88, 24.58], [9.607, 7.271, 24.154], [0.856, 8.566, 24.53], [6.107, 7.274, 24.156], [4.621, 7.264, 20.066], [7.851, 8.565, 24.532], [9.564, 4.315, 18.818], [0.856, 9.37, 20.869], [7.462, 0.179, 10.162], [9.589, 4.932, 14.376], [9.395, 10.069, 14.447], [8.51, 8.513, 16.527], [8.091, 5.8, 16.924], [0.516, 8.683, 13.007], [7.157, 9.256, 14.497], [1.62, 2.663, 12.33], [1.914, 2.134, 16.438], [9.689, 2.339, 14.414], [5.901, 4.488, 16.147], [3.463, 10.428, 12.378], [6.082, 4.757, 18.938], [4.103, 5.69, 17.083], [4.838, 10.431, 14.569], [4.675, 5.481, 14.024], [7.853, 0.574, 18.279], [1.347, 4.321, 14.959], [2.642, 6.389, 15.14]]}, "structure_after_r2SCAN": {"cell_angstrom": [10.5, 10.5, 30.0], "elements": "O Si O O O O Si O O O Si O O O Si O O Si O Si O Si O O O Si O Si Si O Si Si O O O O Si O O O O O Si O O O O O Si Si Si Si O O O O O O O O Si O O Si Si Si O O Si O Si O O Hf O Hf Hf Hf Hf O Hf O Hf Hf O O Hf O Hf O Hf O Hf O O Hf O O O Hf O Hf O O O O O O O O O O Hf O O O O O O O O O O O Hf Hf Hf O Hf O O Hf O O O O Hf O Hf O Hf O O O O O Ac O O O Pm Pm Ac Ac O Ac O O O O O Ac O Ac", "tags": "01010000100110100100010101110100001000111101111011010101101111101001001111221122122112121211222211111221222112212122211112221221111212111222212111111111111111111111", "positions_angstrom": [[2.121, 7.28, 5.42], [6.668, 9.042, 10.026], [10.264, 1.556, 8.155], [7.009, 4.22, 13.559], [2.691, 8.242, 7.909], [8.355, 8.876, 6.974], [4.831, 10.38, 6.304], [0.05, 10.174, 6.194], [4.009, -0.167, 16.667], [6.27, 8.581, 8.542], [0.687, 0.964, 6.931], [2.364, 8.429, 13.977], [1.31, 2.431, 10.121], [10.127, 7.461, 5.791], [5.102, 0.231, 15.557], [0.096, 8.623, 8.207], [5.405, 4.219, 6.57], [4.496, 5.37, 10.189], [1.073, 3.748, 7.76], [0.381, 2.865, 8.914], [3.674, 9.359, 5.725], [8.818, 3.763, 10.858], [3.021, 3.514, 5.897], [7.913, 0.577, 12.775], [0.8, 4.905, 5.436], [5.783, 4.977, 12.811], [0.051, 0.079, 12.402], [9.392, 0.358, 13.525], [0.868, 6.426, 6.004], [5.334, 4.514, 11.285], [1.425, 3.586, 6.184], [3.498, 0.993, 8.526], [4.831, 1.484, 5.83], [4.603, 10.494, 7.896], [5.589, 1.132, 11.701], [6.742, 6.724, 6.813], [9.913, 8.779, 6.744], [4.023, 2.496, 8.128], [3.547, 0.76, 10.09], [1.717, 6.156, 12.361], [2.362, 0.618, 14.34], [8.047, 5.216, 10.863], [6.857, 8.356, 7.056], [2.894, 4.887, 10.128], [4.994, 1.762, 15.153], [9.6, 3.727, 9.456], [4.0, 6.805, 10.878], [1.055, 6.288, 7.622], [2.43, 6.27, 10.944], [7.762, 6.591, 11.646], [1.317, 7.613, 8.512], [7.288, 6.613, 16.656], [0.813, 2.128, 5.781], [6.634, -0.297, 15.764], [2.126, 0.716, 7.674], [6.187, 6.764, 15.504], [7.607, 7.891, 10.687], [6.137, 9.443, 6.06], [7.74, 2.533, 10.92], [1.429, 7.295, 10.099], [4.467, 0.058, 11.212], [9.824, 3.642, 12.12], [6.359, 6.534, 12.52], [5.452, 5.758, 7.183], [7.204, 1.102, 11.399], [3.242, 7.932, 6.392], [4.287, 6.706, 6.576], [5.274, 9.213, 10.841], [4.372, 2.923, 6.585], [5.309, 5.519, 8.79], [3.135, 9.814, 13.801], [8.88, 6.884, 12.762], [5.71, 1.24, 18.272], [7.868, 4.914, 19.038], [2.483, 2.425, 22.241], [4.233, 3.839, 22.727], [3.937, 4.784, 18.818], [9.533, 2.133, 20.042], [4.233, 9.087, 22.74], [5.987, 4.951, 22.446], [6.066, 7.7, 20.058], [9.482, 2.422, 22.245], [0.733, 3.837, 22.727], [2.722, 7.574, 20.194], [4.29, 8.858, 20.646], [2.483, -0.301, 22.444], [9.286, 7.598, 20.242], [4.232, 7.713, 24.212], [0.801, -0.541, 18.921], [7.729, 2.464, 24.2], [4.21, -0.232, 18.689], [9.715, 8.553, 18.482], [9.484, 1.171, 23.829], [2.482, 7.673, 22.257], [4.23, 2.467, 24.198], [0.734, 9.085, 22.74], [0.771, 9.591, 16.723], [7.59, 6.335, 20.504], [2.321, 0.827, 18.509], [-0.101, 7.841, 16.511], [6.89, 6.696, 18.218], [7.735, 3.837, 22.73], [0.733, 5.271, 24.258], [7.765, 8.908, 20.524], [4.234, 0.028, 24.257], [5.98, 2.427, 22.243], [5.981, 7.675, 22.257], [9.719, 5.907, 19.338], [7.766, 3.619, 20.58], [0.734, 0.027, 24.259], [0.736, 2.466, 24.198], [0.707, 3.558, 20.52], [2.483, 6.418, 23.836], [4.11, 3.596, 20.508], [7.739, 5.271, 24.26], [9.483, -0.306, 22.449], [5.985, -0.3, 22.446], [2.148, 5.795, 19.507], [9.951, 0.93, 18.32], [5.776, 9.007, 18.565], [2.299, 3.412, 18.408], [9.484, 4.949, 22.442], [9.481, 7.671, 22.255], [4.233, 5.272, 24.256], [5.956, 2.283, 19.99], [7.732, 9.085, 22.742], [5.984, 1.175, 23.827], [0.722, 0.906, 20.488], [2.397, 2.145, 20.132], [7.733, 1.212, 19.984], [0.782, 6.114, 17.116], [2.484, 1.176, 23.826], [4.201, 1.097, 20.29], [2.482, 4.952, 22.442], [0.2, 6.944, 14.729], [2.56, 8.793, 18.677], [0.676, 4.736, 18.632], [7.734, 0.026, 24.262], [9.485, 6.418, 23.836], [0.733, 7.713, 24.212], [5.985, 6.42, 23.838], [4.492, 6.468, 19.749], [7.728, 7.711, 24.214], [9.447, 3.539, 18.479], [0.741, 8.553, 20.573], [7.425, -0.025, 10.216], [9.484, 4.66, 14.303], [9.216, 9.396, 14.238], [8.354, 7.798, 16.253], [7.983, 5.116, 16.638], [0.348, 8.186, 12.817], [7.038, 8.514, 14.272], [1.42, 2.196, 12.416], [1.345, 1.528, 16.25], [9.847, 1.591, 14.465], [5.778, 3.813, 15.82], [3.264, 10.197, 12.211], [5.966, 3.971, 18.64], [3.951, 4.995, 16.845], [4.72, 9.704, 14.262], [4.522, 4.904, 13.805], [7.753, -0.235, 17.982], [1.245, 3.801, 14.662], [2.579, 5.9, 14.916]]}, "notes_on_the_results": {"known_limit": "Where our DFT code holds a lanthanide's 4f shell in the core, it uses pslibrary's PAW files with an added f projector. That projector was set by agreement with VASP, so a repeat in VASP isn't wholly independent. "}, "run_times": ["melt and quench of 2 cells with the learned potential PET-MAD, 64 runs (164 atoms): 2,032 to 6,404 s each on 4 vCPUs (AMD EPYC, Intel Xeon).", "r²SCAN relaxation in our DFT code, 127 runs (164 atoms): 385 to 2,608 s each on 16 vCPUs (AMD EPYC, Intel Xeon).", "HSE06 single point in our DFT code, 4 runs (164 atoms): 927 to 1,540 s each on 16 vCPUs (AMD EPYC)."]}